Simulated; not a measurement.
{"formula": "Bi4O3(BO3)2", "space_group": "P2_1/c", "property": "the electronic and static permittivities, Born charges and optical vibrations at Γ", "method": {"name": "the dielectric response, starting from the crystal as relaxed in r²SCAN+D3", "program": "our DFT code", "run_in": "r²SCAN+D3", "as_run": ["Our DFT code calculated the response to a field and the vibrations at Γ by perturbation theory in r²SCAN+D3, for the relaxed crystal. The k-mesh may be coarse for the vibrations. It wasn't refined further, since a small error in their forces would change the static permittivity by under 4%."], "by_quantity": ["birefringence: r²SCAN+D3, of the electrons alone, at long wavelengths; in size", "refractive index: r²SCAN+D3, of the electrons alone, at long wavelengths"], "in_general": "Perturbation theory gives the electronic permittivity and, except in most magnets, the Born charges. Where it can't take the ground state's functional, another stands in. Harmonic vibrations give the ions' part. Against measurements, r²SCAN's electronic permittivity was typically 5% off (HSE06's 2%), at worst 31% high or 66% low, and the top frequency 3%. Across 120 crystals, r²SCAN's static permittivity was typically 4% off below 20, and 21% above. Our DFT code gives the electrons' response and force constants. A repeat uses VASP. Our own scripts take slopes where runs give only forces or Berry phases, impose symmetry and sum rules, find the modes, and apply Gonze and Lee's formulas."}, "caution": "Some of these results are doubtful; see the notes after them.", "structure": {"cell": {"a": 11.099, "b": 6.585, "c": 11.044, "beta": 90.96}, "sites": [["Bi", "4e", 0.0031, 0.0739, 0.1593], ["Bi", "4e", 0.1566, 0.5603, 0.0193], ["Bi", "4e", 0.306, 0.0457, 0.992], ["Bi", "4e", 0.491, 0.0178, 0.3463], ["B", "4e", 0.2509, 0.2337, 0.7662], ["B", "4e", 0.2753, 0.7456, 0.2455], ["O", "4e", 0.0002, 0.6017, 0.893], ["O", "4e", 0.1167, 0.6014, 0.5042], ["O", "4e", 0.1599, 0.6783, 0.221], ["O", "4e", 0.1767, 0.2294, 0.8664], ["O", "4e", 0.212, 0.1843, 0.1584], ["O", "4e", 0.3128, 0.7072, 0.861], ["O", "4e", 0.3528, 0.7394, 0.6484], ["O", "4e", 0.3639, 0.1547, 0.7831], ["O", "4e", 0.4216, 0.1561, 0.5142]], "relaxed_in": "r²SCAN+D3", "starting_structure": "a measured one from the Crystallography Open Database"}, "values": {"electronic_permittivity": 5.05, "static_permittivity": 38.9, "refractive_index": 2.246, "birefringence": 0.04, "lowest_optical_vibration_at_Γ_in_cm⁻¹": 41, "highest_vibration_at_Γ_without_the_longitudinal_shift_in_cm⁻¹": 1328, "highest_vibration_at_Γ_with_the_longitudinal_shift_in_cm⁻¹": 1333}, "notes_on_the_results": {"notes": ["Our DFT code calculated the response to a field and the vibrations at Γ by perturbation theory in r²SCAN+D3, for the relaxed crystal. The k-mesh may be coarse for the vibrations. It wasn't refined further, since a small error in their forces would change the static permittivity by under 4%.", "Electronic permittivity ε∞, with the ions held: 4.93 along b, and from 5.09 to 5.12 in the plane of a and c, with a mean of 5.05. Well below the gap and above the vibrations, the mean gives a refractive index of 2.246, and the birefringence is 0.040.", "Born charges in e, as means over directions, with their range over an element's sites: Bi +4.41 to +4.77, B +2.22 to +2.25, O −2.75 to −2.37.", "Static permittivity, with the ions free and the cell held: 62.0 along b, and from 19.2 to 35.4 in the plane of a and c, with a mean of 38.9. Of the 33.8 that the ions add to the mean, 5.85 comes from the vibration at 59 cm⁻¹ (kinetic energy 79% Bi and 19% O), 4.49 from that at 161 cm⁻¹ (53% O and 38% Bi) and 3.59 from that at 76 cm⁻¹ (78% Bi and 19% O). The lowest vibration that adds 0.1 or more is at 42 cm⁻¹ (95% Bi), and adds 0.23. The polar vibrations' mean frequency, weighted by what each adds and taken over inverse squares, is 83 cm⁻¹.", "Optical vibrations at Γ, without the longitudinal shift, run from 41 to 1328 cm⁻¹, and number 177. The lowest one's kinetic energy is 93% Bi, and the highest one's 74% B and 26% O. With the field that a long polar wave brings, the highest frequency in any direction is 1333 cm⁻¹."]}, "run_times": {"this_calculation": ["Our DFT code, r²SCAN+D3 DFPT Γ-point phonons, permittivity and Born charges with their ground state (60 atoms, 12 k-points, further k-points of its own for the field's response): 4.4 min on 16 vCPUs (AMD EPYC)."]}}